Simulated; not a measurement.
{"formula": "NaLi2Bi3S6", "space_group": "C2/m", "property": "electric field gradients and quadrupole couplings", "method": {"name": "r²SCAN", "program": "dft", "known_error": "In our tests on 74 crystals, 83 quadrupole couplings of various elements lay typically 10% from the measured ones, and within 25% four times in five, though small ones can be far off."}, "notes": ["The gradients are for atoms at rest. Vzz is the tensor's principal value of largest size. A coupling is the size of eQVzz/h, for the isotope's tabulated quadrupole moment Q (Stone, IAEA, INDC(NDS)-0833, 2021, and for Bi arXiv:2503.19488). A site's number counts its element's sites in the structure's order. The gradients are calculated with harder PAW data than usual, which can change the gradients at elements other than Bi by about a tenth.", "Spin–orbit coupling is left out, which can move the gradients at and beside Bi. In our tests it moved some heavy elements' by next to nothing, and Bi's in Bi₂Se₃ by over half.", "The remaining notes are on the crystal's structure and ground state.", "Without spin–orbit coupling, the gap in r²SCAN of a compound of Pb, Bi or Po can be far wider than the real one, as it is in PbTe and Bi₂Te₃.", "With spin–orbit coupling a gap in r²SCAN is usually too narrow, so it needn't be nearer the real one than the gap without."], "caution": "Some of these results are doubtful; see the notes after them.", "values": {"sites": {"Na": {"Vzz_1e21_V_per_m2": 0.27, "asymmetry": 0.23, "isotope": "23Na", "quadrupole_coupling_size_MHz": 0.684, "highest_NQR_line_MHz": 0.345}, "Li": {"Vzz_1e21_V_per_m2": -0.027, "asymmetry": 0.59, "isotope": "7Li", "quadrupole_coupling_size_MHz": 0.026, "highest_NQR_line_MHz": 0.014}, "Bi1": {"Vzz_1e21_V_per_m2": 8.24, "asymmetry": 0.34, "Vzz_axis": "along a", "isotope": "209Bi", "quadrupole_coupling_size_MHz": 84.1, "highest_NQR_line_MHz": 13.9}, "Bi2": {"Vzz_1e21_V_per_m2": -5.11, "asymmetry": 0.82, "Vzz_axis": "towards a neighbouring S", "isotope": "209Bi", "quadrupole_coupling_size_MHz": 52.1, "highest_NQR_line_MHz": 8.19}, "S1": {"Vzz_1e21_V_per_m2": 1.38, "asymmetry": 0.89, "isotope": "33S", "quadrupole_coupling_size_MHz": 2.31, "highest_NQR_line_MHz": 1.3}, "S2": {"Vzz_1e21_V_per_m2": -1.05, "asymmetry": 0.19, "isotope": "33S", "quadrupole_coupling_size_MHz": 1.76, "highest_NQR_line_MHz": 0.885}, "S3": {"Vzz_1e21_V_per_m2": -0.58, "asymmetry": 0.26, "isotope": "33S", "quadrupole_coupling_size_MHz": 0.97, "highest_NQR_line_MHz": 0.49}}}, "structure": {"cell": {"a": 17.255, "b": 4.001, "c": 7.978, "beta": 102.6}, "sites": [["Na", "2a", 0, 0, 0], ["Li", "4i", 0.3353, 0, 0.6761], ["Bi", "2c", 0, 0, 0.5], ["Bi", "4i", 0.3322, 0, 0.1693], ["S", "4i", 0.17, 0, 0.093], ["S", "4i", 0.1696, 0, 0.5855], ["S", "4i", 0.4945, 0, 0.7438]], "relaxed_in": "r²SCAN", "starting_structure": "a calculated one from the Alexandria database"}, "ground_state": {"method": "r²SCAN", "program": "dft", "energy_above_hull_meV_per_atom": 6, "magnetic_order": "none"}, "notes_on_the_results": {"notes": ["By Löwdin's projections, Bi1's p orbital along the axis of Vzz holds 0.70 electrons, and the two across it 0.72 each on average; Bi2's p orbital along the axis of Vzz holds 0.72 electrons, and the two across it 0.71 each on average. These counts move charge from anions to cations, so they compare only between sites with like neighbours, and to about 0.03 electron. In our tests an imbalance of under 0.2 electron followed the gradient poorly.", "Where the asymmetry is near 1, Vzz's sign and axis say little."]}, "run_times": {"this_property": ["r²SCAN single point with electric field gradients (12 atoms, 162 k-points, 800 eV cutoff): 69 s on 4 vCPUs (Intel Xeon).", "r²SCAN single point (12 atoms, 162 k-points): 45 s on 4 vCPUs (Intel Xeon).", "Together these used 7.6 vCPU-minutes."]}}